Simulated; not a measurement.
{"formula": "Bi3AsTe2", "space_group": "C2/c", "property": "electric field gradients and quadrupole couplings", "method": {"name": "r²SCAN+rVV10", "program": "dft", "known_error": "In our tests on 74 crystals, 83 quadrupole couplings of various elements lay typically 10% from the measured ones, and within 25% four times in five, though small ones can be far off."}, "notes": ["The gradients are for atoms at rest. Vzz is the tensor's principal value of largest size. A coupling is the size of eQVzz/h, for the isotope's tabulated quadrupole moment Q (Stone, IAEA, INDC(NDS)-0833, 2021, and for Bi arXiv:2503.19488). A site's number counts its element's sites in the structure's order. The gradients are calculated with harder PAW data than usual, which can change the gradients at elements other than Bi by about a tenth.", "Spin–orbit coupling is left out, which can move the gradients at and beside Bi and Te. In our tests it moved some heavy elements' by next to nothing, and Bi's in Bi₂Se₃ by over half."], "caution": "Some of these results are doubtful; see the notes after them.", "values": {"sites": {"Bi1": {"Vzz_1e21_V_per_m2": -30.8, "asymmetry": 0.75, "Vzz_axis": "at 14° to its shortest bond (to As)", "isotope": "209Bi", "quadrupole_coupling_size_MHz": 314, "highest_NQR_line_MHz": 49.9}, "Bi2": {"Vzz_1e21_V_per_m2": 21.8, "asymmetry": 0.89, "Vzz_axis": "towards a neighbouring Te", "isotope": "209Bi", "quadrupole_coupling_size_MHz": 222, "highest_NQR_line_MHz": 34.5}, "As": {"Vzz_1e21_V_per_m2": 5.01, "asymmetry": 0.03, "isotope": "75As", "quadrupole_coupling_size_MHz": 37.7, "highest_NQR_line_MHz": 18.8}, "Te1": {"Vzz_1e21_V_per_m2": 11.4, "asymmetry": 0.45}, "Te2": {"Vzz_1e21_V_per_m2": 18.8, "asymmetry": 0.4}}}, "structure": {"cell": {"a": 8.386, "b": 12.779, "c": 7.219, "beta": 107.07}, "sites": [["Bi", "4c", 0.25, 0.25, 0], ["Bi", "8f", 0.2215, 0.0714, 0.4939], ["As", "4e", 0, 0.915, 0.25], ["Te", "4e", 0, 0.2476, 0.25], ["Te", "4e", 0, 0.5852, 0.25]], "relaxed_in": "r²SCAN+rVV10", "starting_structure": "a calculated one from the Alexandria database"}, "ground_state": {"method": "r²SCAN+rVV10", "program": "dft", "energy_above_hull_meV_per_atom": 121, "magnetic_order": "none"}, "notes_on_the_results": {"notes": ["At Bi1, a coarser mesh of k-points changes the gradient by 8%.", "At Bi2, a coarser mesh of k-points changes the gradient by 6%.", "By Löwdin's projections, Bi1's p orbital along the axis of Vzz holds 1.02 electrons, and the two across it 0.90 each on average; Bi2's p orbital along the axis of Vzz holds 0.88 electrons, and the two across it 0.95 each on average. These counts move charge from anions to cations, so they compare only between sites with like neighbours, and to about 0.03 electron. In our tests an imbalance of under 0.2 electron followed the gradient poorly.", "At As, Te1 and Te2, a coarser mesh of k-points may change the gradient by up to a quarter, or by 0.04 × 10²¹ V/m² where it is small.", "Where the asymmetry is near 1, Vzz's sign and axis say little.", "The remaining notes are on the crystal's structure and ground state.", "Spin–orbit coupling takes the ground state's density of states at the Fermi level from 0.47 to 0.37 per eV per atom."]}, "run_times": {"this_property": ["r²SCAN+rVV10 single point with electric field gradients, 2 runs (12 atoms, 800 eV cutoff): 41 s (270 k-points) and 86 s (576 k-points) on 16 vCPUs (AMD EPYC).", "r²SCAN+rVV10 single point (12 atoms, 270 k-points): 25 s on 16 vCPUs (AMD EPYC).", "Together these used 41 vCPU-minutes."]}}